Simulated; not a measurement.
{"formula": "ScCrO4", "space_group": "C222_1", "property": "Bader charges", "method": {"name": "r²SCAN+U (U = 1 eV on Cr), with Bader's analysis of the density", "program": "our DFT code", "known_error": "In our tests on over 100 crystals, our DFT code's and VASP's mean charges of an element differed by 0.01 e in the median, and by about 0.3 e at most, in perchlorates, where our DFT code's match a calculation with all the electrons."}, "notes": ["Sites are numbered by element in the order of the structure's list, and are given only where an element's atoms differ by 0.05 e or more.", "A Bader charge is not an oxidation state: in a salt it's usually smaller, and in an alloy it also counts how the atoms share the space.", "Our own script averages the atoms' charges, and gives any maximum of the density on a bond between two like atoms of a non-metal or metalloid to those atoms.", "The remaining notes are on the crystal's structure and ground state.", "r²SCAN+U can choose the wrong magnetic order, or give one to a crystal that really has none.", "With a U, an order of the d orbitals can distort a crystal far more than it really does."], "caution": "The crystal's structure or ground state is in some doubt; see the notes after the results.", "values": {"mean_charges_e": {"Sc": 2.16, "Cr": 2.13, "O": -1.07}, "charges_of_unlike_sites_e": {"O1": -0.97, "O2": -1.18}, "mean_basin_volumes_Å3": {"Sc": 8.6, "Cr": 7.7, "O": 15.0}}, "structure": {"cell": {"a": 5.645, "b": 8.278, "c": 6.522}, "sites": [["Sc", "4a", 0.0019, 0, 0], ["Cr", "4b", 0, 0.3612, 0.25], ["O", "8c", 0.0029, 0.2524, 0.0388], ["O", "8c", 0.2391, 0.0232, 0.7479]], "relaxed_in": "r²SCAN+U (U = 1 eV on Cr)", "starting_structure": "a calculated one from the Alexandria database"}, "ground_state": {"method": "r²SCAN+U", "program": "our DFT code", "energy_above_hull_meV_per_atom": 85, "magnetic_order": "ferromagnetic", "kind_of_order_is_decided_in_this_method": false}, "notes_on_the_results": {"notes": ["The remaining notes are on the crystal's structure and ground state.", "The crystal's structure is within 0.1 Å of space group Cmcm.", "The crystal's relaxation began in space group Cmcm with 12 atoms in the primitive cell, and didn't keep that symmetry.", "Another structure of this formula, one built by analogy with a form of ScVO₄, in space group I4_1/amd, lies 27 meV per atom below the crystal.", "The magnetic order is undecided, since the lowest states are too close to rank with confidence.", "The gap depends on the order: in r²SCAN+U and on the same k-points, another state, with opposed spins and no net moment, has a gap that is 0.21 eV wider.", "In our tests on oxides of tetravalent or pentavalent Cr, so narrow a gap in r²SCAN with a U was typically a quarter of HSE06's. So it may be several times too narrow, though the only one that we could set against measurement was too wide."]}, "run_times": {"this_property": ["Our DFT code, r²SCAN+U single point with Bader charges (12 atoms, 480 k-points, spin-polarised): 38 s on 16 vCPUs (AMD EPYC)."]}}